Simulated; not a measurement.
{"formula": "TaCrGaC", "space_group": "P-3m1", "property": "optical response and colour of a metal", "method": {"name": "r²SCAN", "program": "dft", "known_error": "In our tests on 21 metals, its reflectance near 633 nm missed the measured one by 4 percentage points in the median, but by 19 to 28 in copper, TiN and AuAl₂, and in an earlier test by 38 in VN."}, "notes": ["The spectrum is that of independent particles, without local fields or spin–orbit coupling. The free electrons' damping isn't calculated, but taken as 0.1 eV. The transitions between bands are smeared by 0.1 eV, and their lifetimes, which would smooth peaks and dips, are left out.", "A reflectance is a flat surface's at normal incidence, and the colour is that of its mirror reflection in daylight. They and ε are means over polarisations. The film is free-standing and has that mean ε, and the sunlight is AM1.5G. The sphere is far smaller than the wavelength, and a value for a range is a mean over photon energy.", "These are the figures of the magnetic order that is given, and can change much with that order. The plasma energy and colour can be far off if the moments are false.", "The lowest plasmon is taken as the first energy at which ε₁ rises through zero with an ε₂ under 2, or under 5 if that zero is sharp. The strongest peak of energy loss can lie far higher. Over 8 eV ε₁ often grazes zero, so the plasmon can be many eV wide, and another zero could have counted. Its energy hasn't been tested against measurement.", "The remaining notes are on the crystal's structure and ground state.", "r²SCAN puts the magnetic metals Cr, Fe and Co too low in energy beside many of their compounds, so one that has been made can seem unstable, most of all where that element is among its competing phases.", "r²SCAN can give a metal moments that are too large, or that the real one lacks, and can choose the wrong order."], "values": {"unscreened_plasma_energy_of_free_electrons_eV": 2.9, "least_unscreened_plasma_energy_over_polarisations_eV": 1.04, "polarisation_of_plasmon_and_onset": "across c", "lowest_plasmon_eV": 20.2, "interband_onset_eV": null, "reflectance_percent": {"450 nm": 49, "550 nm": 51, "633 nm": 51, "650 nm": 52}, "permittivity_at_633_nm": {"ε1": 5.1, "ε2": 20}, "interband_ε2": {"0.5 eV": 30, "0.75 eV": 48, "1 eV": 30, "1.25 eV": 37, "1.5 eV": 24, "2 eV": 20, "3 eV": 18, "5 eV": 12}, "colour_CIELAB": {"L*": 77, "a*": -1, "b*": 1, "C*": 2}, "sunlight_absorbed_by_an_opaque_piece_percent": 46, "daylight_through_a_10_nm_film_percent": 22, "width_of_hyperbolic_range_eV": 0.03, "absorption_of_a_small_sphere_in_water_um2_per_um3": {"400 to 700 nm": 11, "700 to 1350 nm": 4.3}, "mean_interband_ε2_from_800_to_2500_nm": 37}, "structure": {"cell": {"a": 3.061, "c": 13.09}, "sites": [["Ta", "2d", "1/3", "2/3", 0.0956], ["Cr", "2d", "1/3", "2/3", 0.424], ["Ga", "2d", "1/3", "2/3", 0.7354], ["C", "1a", 0, 0, 0], ["C", "1b", 0, 0, 0.5]], "relaxed_in": "r²SCAN", "starting_structure": "a calculated one from the Open Quantum Materials Database"}, "ground_state": {"method": "r²SCAN", "program": "dft", "energy_above_hull_meV_per_atom": 81, "magnetic_order": "antiferromagnetic"}, "notes_on_the_results": {"notes": ["The free electrons' plasma energy is 2.90 eV (3.5 across c and 1.0 along c). The plasmon is given for light polarised across c, where the crystal conducts best. That polarisation's ε₁ first rises through zero at 0.40 eV, but with an ε₂ of 31 that is too damped to count as a plasmon. The lowest zero that is sharp, or has little loss, is the plasmon at 20.20 eV.", "Up to 8 eV, the mean ε₂ of the transitions between bands has a local peak of 50 at 0.7 eV. For light polarised across c, the ε₂ of the transitions between bands is already over 1 at 0.3 eV, the lowest energy that is looked at, so no onset is given. A clear window, in which it stays under 1 just above the plasmon, is looked for only where the plasmon lies under 5 eV.", "At 633 nm, by axis, ε is 2.9 + 23i across c and 9.4 + 15i along c. Depending on the polarisation, it reflects 54% across c and 43% along c, a contrast of 11 points.", "The absorption of a small sphere of it in water has no strong, clear peak between 0.5 and 5 eV, but rises to 42 μm² per μm³ by 5 eV. The sphere's plasmon needs ε₁ near −3.5 and a small ε₂.", "From 4.58 eV to 4.92 eV, ε₁ is negative for one polarisation and positive for another, and that is the widest of several such stretches. But to count as hyperbolic it has to be larger in size than ε₂ in both, and no such range is 0.05 eV wide. Within that stretch it comes nearest at 4.75 eV, where ε is −0.45 + 12i across c and 0.60 + 15i along c."]}, "run_times": {"this_property": ["r²SCAN single point with independent-particle optics (8 atoms, 972 k-points, 99 bands, k·p interpolation between the k-points, spin-polarised): 48 s on 16 vCPUs (AMD EPYC)."]}}